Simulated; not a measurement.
{"formula": "NaCoO2", "space_group": "R-3m", "property": "electronic permittivity and Born charges", "method": {"name": "HSE06 perturbation theory, with the ions held, on the structure from r²SCAN+U (U = 2.3 eV on Co)", "program": "dft", "known_error": "In our tests of HSE06 on 19 crystals without moments, the electronic permittivity was typically 2% from the measured one, and at worst 35% too low."}, "notes": ["The indices and the reflectance, at normal incidence, hold well below the gap and above the vibrations, and the polarisability is by Clausius and Mossotti's relation. A single permittivity is a mean over directions, and the single index and the reflectance follow from the mean electronic permittivity. The principal indices are listed lowest first, and the birefringence is their spread.", "Tensors have x along a and y in the plane of a and b, and a Born tensor is that of the atom at its site's listed position, with a row for each direction of the field.", "The structure's stability wasn't tested in HSE06.", "The remaining notes are on the crystal's structure and ground state.", "In a compound of low-spin Fe, Co or Ni without moments, the gap in r²SCAN+U can be too wide as well as too narrow."], "values": {"electronic_permittivity": 4.53, "refractive_index": 2.13, "principal_refractive_indices": [1.762, 2.291, 2.291], "birefringence": 0.529, "reflectance_below_the_gap": 0.13, "electronic_polarisability_Å3_per_formula_unit": 4.8, "electronic_permittivity_tensor": [[5.25, 0, 0], [0, 5.25, 0], [0, 0, 3.11]], "born_charges_e": [{"site": "Na", "mean": 1.14, "tensor": [[0.96, 0, 0], [0, 0.96, 0], [0, 0, 1.51]]}, {"site": "Co", "mean": 2.4, "tensor": [[3.15, 0, 0], [0, 3.15, 0], [0, 0, 0.9]]}, {"site": "O", "mean": -1.77, "tensor": [[-2.06, 0, 0], [0, -2.06, 0], [0, 0, -1.21]]}]}, "structure": {"cell": {"a": 2.88, "c": 15.543}, "sites": [["Na", "3a", 0, 0, 0], ["Co", "3b", 0, 0, 0.5], ["O", "6c", 0, 0, 0.2305]], "relaxed_in": "r²SCAN+U (U = 2.3 eV on Co)", "starting_structure": "a calculated one from the Materials Project"}, "ground_state": {"method": "r²SCAN+U", "program": "dft", "energy_above_hull_meV_per_atom": 0, "magnetic_order": "none"}, "run_times": {"this_property": ["HSE06 single point (4 atoms, 108 k-points): 5 s on 16 vCPUs (AMD EPYC).", "HSE06 DFPT permittivity and Born charges with their ground state (4 atoms, 108 k-points, further k-points of its own for the field's response): 14 s on 16 vCPUs (AMD EPYC).", "Together these used 5.1 vCPU-minutes."]}}